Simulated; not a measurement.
{"formula": "Hf2MoAl", "space_group": "P4/mmm", "property": "orbital make-up of the electronic states", "method": {"name": "r²SCAN, with Löwdin's projections of the states", "program": "our DFT code", "known_error": "In our tests on 61 crystals, our DFT code and VASP agreed within 0.05 eV on a centre and 1 point on a share nine times in ten, but another choice of orbitals often changes a share by 10 to 60% of itself, and typically moves a centre by 0.1 eV, or by 0.3 for an early metal's d and 0.7 for a metal's p."}, "notes": ["Our DFT code projects the states on free atoms' orbitals, made orthogonal by Löwdin's method, and our own script averages over energy, so counts and shares are approximate.", "A shell's centre is the mean energy of the middle 80% of its filled states, over all its element's atoms, and its marks are the means around their 10% and 90% points. Its count includes its share of the bonds, so a formally empty shell has one too.", "Energies are from the Fermi level, and states are counted down to −17 eV. A shell may have gaps between its marks, so its centre is a mean and needn't be a level. Weight in a distant band can pull a mark far out, and the centre too.", "Densities of states are of both spins, and are converged to about 5%, except beside narrow peaks and in dips. Those at the Fermi level are averaged over about 0.1 eV, so beside a steep edge they take in its tail.", "The rest of the states lies in shells that aren't named, such as most elements' outer s, or in no orbital, as between the atoms. Most metals' empty p shells aren't projected on, so their neighbours' counts and shares take in part of that weight.", "These states are calculated without spin–orbit coupling, which would split Hf 5d."], "caution": "The crystal's structure or ground state is in some doubt; see the notes after the results.", "values": {"filled_shells": {"Hf 5d": {"electrons_per_atom": 3.0, "centre_eV": -1.89, "lower_mark_eV": -4.2, "upper_mark_eV": -0.5}, "Mo 4d": {"electrons_per_atom": 5.4, "centre_eV": -1.6, "lower_mark_eV": -3.2, "upper_mark_eV": -0.5}, "Al 3p": {"electrons_per_atom": 2.3, "centre_eV": -2.52, "lower_mark_eV": -5.7, "upper_mark_eV": -0.5}}, "states_at_the_fermi_level_per_eV_per_atom": 0.51, "mean_states_per_eV_per_atom_in_ranges_from_the_fermi_level": {"−1.5 to 0 eV": 1.15, "−0.3 to 0 eV": 0.64, "0 to 0.3 eV": 0.49, "0 to 1.5 eV": 0.43}, "shares_at_the_fermi_level_percent": {"Hf 5d": 41, "Mo 4d": 37, "Al 3p": 14, "the rest": 8}, "states_at_the_fermi_level_per_eV_per_atom_of_its_element": {"Hf 5d": 0.42, "Mo 4d": 0.76, "Al 3p": 0.29}}, "structure": {"cell": {"a": 3.409, "c": 6.399}, "sites": [["Hf", "2g", 0, 0, 0.2374], ["Mo", "1c", 0.5, 0.5, 0], ["Al", "1d", 0.5, 0.5, 0.5]], "relaxed_in": "r²SCAN", "starting_structure": "a calculated one from the Open Quantum Materials Database"}, "ground_state": {"method": "r²SCAN", "program": "our DFT code", "energy_above_hull_meV_per_atom": 0, "magnetic_order": "none"}, "notes_on_the_results": {"notes": ["Within 1.5 eV of the Fermi level the density of states, per eV and atom and averaged over about 0.1 eV, is highest (1.80) at −1.25 eV. It stays above half of that from −1.48 to −0.43 eV. Within 1.5 eV of the Fermi level it is lowest (0.30) at +0.55 eV.", "The remaining notes are on the crystal's structure and ground state.", "Learned potentials relaxed some other structures of this formula and put them higher, and DFT didn't calculate them, so one may still be lower."]}, "run_times": {"this_property": ["Our DFT code, r²SCAN single point with density of states (4 atoms, 600 k-points, 3,971-point k-mesh for the density of states): 21 s on 4 vCPUs (AMD EPYC)."]}}